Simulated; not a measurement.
{"series": "Ru(dmpd)2* → Ru(CH3C(CH)CHC(CH2)CH3)(dmpd)* + H* (dmpd is 2,4-dimethylpentadienyl, C7H11), on the clean faces of conductors", "what_changes": "the face", "about": "These values are gathered from the members' own records, and the series may have further members that aren't given here. A pair of members is compared in the methods that have both. The methods disagree on it if two put it in opposite orders, each by more than any stated margin, and it's otherwise too close to tell if one is within that margin. Signs are counted likewise. A percentage is null where the mean size is within the margin. Agreement between methods doesn't show that they're right.", "quantities": [{"quantity": "the reaction's energy, in eV", "methods_and_checks": ["Plane-wave PAW DFT. rev-vdW-DF2 made the structures and vibrations, from starts that learned potentials proposed, and r²SCAN+rVV10, optB88-vdW and RPBE are single points on those structures. optB88-vdW is close kin to rev-vdW-DF2, so their agreement shows little, and RPBE has no dispersion, so it binds large fragments too weakly. A star marks what is adsorbed. Each fragment is alone in its cell on a clean face, where a film that grows is crowded and rough. Energies are electronic, with no zero-point energy unless they say so. Against 9 binding energies of H, O and small molecules on Ru, Rh and Ir, derived from measurements, the mean absolute error was 0.33 eV (29% of the mean size) in rev-vdW-DF2, 0.49 (43%) in r²SCAN+rVV10, 0.33 (29%) in optB88-vdW and 0.29 (25%) in RPBE. In rev-vdW-DF2, all of them were too strong. RPBE's error is mostly that of NH₃ and two alkanes, which it binds too weakly or not at all. In rev-vdW-DF2, 7 differences between them of over 0.2 eV (0.61 on average) were 25% off, and 100% had the right sign. So rev-vdW-DF2 missed our pass mark (0.2 eV and 25%, with differences under 50% off and 85% right in sign). Trends between faces are barely tested. No measured case had a halogen, a precursor or a large ligand, or was on Mo or a compound. In all 26 whole reactions that were checked against tabulated enthalpies (of metal halides, carbonyls and RuO₄), all four methods put the way from the gaseous precursor to the film too far uphill, by a mean 1.6 to 1.9 eV a molecule (47% to 57% of the mean size). Their spread doesn't show this error, and how it's shared among the steps is unknown."], "members": [{"member": "Ru(0001)", "note": "Ru(dmpd)2* is taken as it lands from the gas, with no full bond from its Ru to the slab. A form with one may be much lower, and may be the one in which it lands on another face.", "rev-vdW-DF2": -3.03, "r²SCAN+rVV10": -3.22, "optB88-vdW": -2.74, "RPBE": -1.81}, {"member": "Ru(10-15)", "rev-vdW-DF2": -1.43, "r²SCAN+rVV10": -1.58, "optB88-vdW": -1.47, "RPBE": -1.51}], "agreement": {"margin": 0.05, "all methods but RPBE": {"on_each_member's_sign": {"agree": 2, "disagree": 0}, "on_each_pair's_order": {"agree": 1, "disagree": 0}}, "all methods": {"on_each_member's_sign": {"agree": 2, "disagree": 0}, "on_each_pair's_order": {"agree": 1, "disagree": 0}}, "r²SCAN+rVV10 against rev-vdW-DF2": {"on_each_member's_sign": {"agree": 2, "disagree": 0}, "on_each_pair's_order": {"agree": 1, "disagree": 0}, "mean_difference": -0.17, "mean_absolute_difference_as_percent_of_the_mean_size": 7.6, "mean_absolute_difference_in_changes_between_members_as_percent_of_their_mean_size": 2.5}, "optB88-vdW against rev-vdW-DF2": {"on_each_member's_sign": {"agree": 2, "disagree": 0}, "on_each_pair's_order": {"agree": 1, "disagree": 0}, "mean_difference": 0.125, "mean_absolute_difference_as_percent_of_the_mean_size": 7.4, "mean_absolute_difference_in_changes_between_members_as_percent_of_their_mean_size": 20.6}, "RPBE against rev-vdW-DF2": {"on_each_member's_sign": {"agree": 2, "disagree": 0}, "on_each_pair's_order": {"agree": 1, "disagree": 0}, "mean_difference": 0.57, "mean_absolute_difference_as_percent_of_the_mean_size": 29.1, "mean_absolute_difference_in_changes_between_members_as_percent_of_their_mean_size": 81.2}}}, {"quantity": "the barrier, as the rise from the reactants to the highest of them, the top and the products, in eV", "methods_and_checks": ["Plane-wave PAW DFT. rev-vdW-DF2 made the structures and vibrations, from starts that learned potentials proposed, and r²SCAN+rVV10, optB88-vdW and RPBE are single points on those structures. optB88-vdW is close kin to rev-vdW-DF2, so their agreement shows little, and RPBE has no dispersion, so it binds large fragments too weakly. A star marks what is adsorbed. Each fragment is alone in its cell on a clean face, where a film that grows is crowded and rough. Energies are electronic, with no zero-point energy unless they say so. Against 15 barriers of small molecules on Ru, Rh, Ir and NiAl, derived from measurements (three are those of functionals that match molecular beams, one of them RPBE), the mean absolute error was 0.41 eV (46% of the mean size) in rev-vdW-DF2, 0.50 (55%) in r²SCAN+rVV10, 0.35 (39%) in optB88-vdW and 0.16 (18%) in RPBE. On average rev-vdW-DF2 put the 7 from the gas 0.56 eV (77%) too low, the 5 splittings on the surface 0.29 eV (31%) too low and the 3 recombinations 0.28 eV (22%) too high. In rev-vdW-DF2, 29 differences between them of over 0.2 eV (0.87 on average) were 58% off, and 86% had the right sign. So rev-vdW-DF2 missed our pass mark (0.2 eV and 25%, with differences under 50% off and 85% right in sign). RPBE met it. Trends between faces are barely tested. No measured case had a halogen, a precursor or a large ligand, or was on Mo or a silicide. In all 26 whole reactions that were checked against tabulated enthalpies (of metal halides, carbonyls and RuO₄), all four methods put the way from the gaseous precursor to the film too far uphill, by a mean 1.6 to 1.9 eV a molecule (47% to 57% of the mean size). Their spread doesn't show this error, and how it's shared among the steps is unknown."], "members": [{"member": "Ru(0001)", "note": "Ru(dmpd)2* is taken as it lands from the gas, with no full bond from its Ru to the slab. A form with one may be much lower, and may be the one in which it lands on another face.", "rev-vdW-DF2": 0.23, "r²SCAN+rVV10": 0.25, "optB88-vdW": 0.29, "RPBE": 0.35}, {"member": "Ru(10-15)", "rev-vdW-DF2": 0.11, "r²SCAN+rVV10": 0.15, "optB88-vdW": 0.13, "RPBE": 0.09}], "agreement": {"margin": 0.05, "all methods but RPBE": {"on_each_member's_sign": {"agree": 2, "disagree": 0}, "on_each_pair's_order": {"agree": 1, "disagree": 0}}, "all methods": {"on_each_member's_sign": {"agree": 2, "disagree": 0}, "on_each_pair's_order": {"agree": 1, "disagree": 0}}, "r²SCAN+rVV10 against rev-vdW-DF2": {"on_each_member's_sign": {"agree": 2, "disagree": 0}, "on_each_pair's_order": {"agree": 1, "disagree": 0}, "mean_difference": 0.03, "mean_absolute_difference_as_percent_of_the_mean_size": 17.6, "mean_absolute_difference_in_changes_between_members_as_percent_of_their_mean_size": 16.7}, "optB88-vdW against rev-vdW-DF2": {"on_each_member's_sign": {"agree": 2, "disagree": 0}, "on_each_pair's_order": {"agree": 1, "disagree": 0}, "mean_difference": 0.04, "mean_absolute_difference_as_percent_of_the_mean_size": 23.5, "mean_absolute_difference_in_changes_between_members_as_percent_of_their_mean_size": 33.3}, "RPBE against rev-vdW-DF2": {"on_each_member's_sign": {"agree": 2, "disagree": 0}, "on_each_pair's_order": {"agree": 1, "disagree": 0}, "mean_difference": 0.05, "mean_absolute_difference_as_percent_of_the_mean_size": 41.2, "mean_absolute_difference_in_changes_between_members_as_percent_of_their_mean_size": 116.7}}}]}